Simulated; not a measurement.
{"formula": "Cs2CrPu2Se6", "space_group": "C2/m", "property": "relaxed structure and formation energy", "method": {"name": "r²SCAN+rVV10", "program": "dft", "known_error": "On compounds of Pa to Cm in our tests, with or without rVV10, it missed over 50 measured formation enthalpies by 0.07 to 0.08 eV per atom and 147 volumes by 2.2% on average."}, "notes": ["A learned potential took the relaxation's first steps, and DFT finished it. No distortion of lower symmetry was looked for, except any that an order of spins or orbitals brings, so the crystal may be unstable against one.", "The values with spin–orbit coupling rest on a further run, with no atom moved and the spins started along c. All the others leave it out. With Pa to Cm we haven't tested the coupling's effect on the formation energy against measurement, and it can differ much between functionals and between programs.", "The hull is built from a list of measured and predicted phases of these elements, in the same method. Most of those were relaxed by a learned potential and then loosely by DFT, which in a few left the potential's cell as it was.", "In our tests the cohesive energies of 22 transition metals missed by 0.4 eV per atom on average, and a compound carries its elements' errors in proportion.", "In our tests the cohesive energies of Th to Cm missed by up to 1 eV per atom.", "The density takes Pu's mass number as 244.", "The states at the Fermi level are averaged over about 0.1 eV.", "A label such as Se1 counts that element's sites, in the structure's order.", "Our list of phases has no other structure of this formula, so none was compared.", "A partly filled 5f shell has several states in r²SCAN, and a calculation can end in one that is up to 0.1 eV per atom above the lowest, with another gap and another ranking of the magnetic orders.", "The moments on plutonium are the spins alone, without the orbital moment, which opposes the spin and is usually as large or larger. The real moments on plutonium, and their order, may be quite different, or they may vanish. With five 5f electrons plutonium's real moment is about 1 μB at most, and with six it is zero, so a larger spin here doesn't mean a larger real moment.", "Plutonium has no stable isotope, so this crystal is radioactive.", "Without a U, r²SCAN+rVV10 can turn an insulating sulfide or selenide with moments into a metal, as r²SCAN did GaV₄S₈ in our tests, though most such metals had no gap in HSE06 either.", "r²SCAN+rVV10 can give a metal moments that are too large, or that the real one lacks, and can choose the wrong order."], "caution": "Some of these results are doubtful; see the notes after them.", "values": {"formation_energy_eV_per_atom": -1.488, "energy_above_hull_meV_per_atom": 58, "cohesive_energy_eV_per_atom": 4.12, "band_gap_eV": 0.0, "states_at_fermi_level_per_eV_per_atom": 0.62, "unenhanced_sommerfeld_coefficient_mJ_per_K2_per_mol_of_atoms": 1.46, "density_g_per_cm3": 5.92, "volume_Å3_per_atom": 32.64, "magnetic_order": "ferromagnetic", "kind_of_order_is_decided_in_this_method": false, "net_moment_μB_per_formula_unit": 12.0, "formation_energy_with_spin_orbit_eV_per_atom": -1.49, "band_gap_with_spin_orbit_eV": 0.0, "states_at_fermi_level_with_spin_orbit_per_eV_per_atom": 0.72, "dimensions_of_bonding": 3, "is_polar": false, "nearest_neighbours_Å": {"Cr–Se": 2.61, "Pu–Se": 2.85, "Cs–Se": 3.55}, "neighbours": {"Cs": "6 Se (2 at 3.55, 2 at 3.59 and 2 at 3.62 Å)", "Cr": "6 Se (2 at 2.61 and 4 at 2.62 Å) [CrSe₆ octahedron]", "Pu": "6 Se (2 at 2.85, 2 at 2.87 and 2 at 2.88 Å) [PuSe₆ octahedron, angles 79 to 97°]", "Se1": "1 Cr at 2.61 Å, 2 Pu at 2.88 Å and 2 Cs at 3.55 Å", "Se2": "1 Cr at 2.62 Å, 2 Pu at 2.85 and 2.87 Å and 2 Cs at 3.59 and 3.62 Å"}, "shortest_distances_of_other_pairs_Å": {"Cr–Pu": 3.96, "Pu–Pu": 3.97, "Cs–Cs": 4.0}, "lowest_mixture_of_other_formulas": [{"formula": "CsPuSe2", "space_group": "P6_3/mmc", "share_of_atoms": 0.582, "formation_energy_eV_per_atom": -1.832, "structure_is_from": "Alexandria"}, {"formula": "CsCr5Se8", "space_group": "C2/m", "share_of_atoms": 0.255, "formation_energy_eV_per_atom": -0.973, "structure_is_from": "the Materials Project"}, {"formula": "CsPu2Se6", "space_group": "Immm", "share_of_atoms": 0.164, "formation_energy_eV_per_atom": -1.423, "structure_is_by_analogy": true}], "energy_above_that_mixture_meV_per_atom": 58}, "structure": {"cell": {"a": 7.159, "b": 11.895, "c": 8.761, "beta": 105.74}, "sites": [["Cs", "4g", 0, 0.1752, 0], ["Cr", "2c", 0, 0, 0.5], ["Pu", "4h", 0, 0.3331, 0.5], ["Se", "4i", 0.2394, 0, 0.3223], ["Se", "8j", 0.2177, 0.1533, 0.6778]], "relaxed_in": "r²SCAN+rVV10", "before_relaxation": {"source": "a calculated one from the Alexandria database", "space_group": "C2/m", "cell": {"a": 7.077, "b": 12.106, "c": 8.883, "beta": 106.02}, "sites": [["Cs", "4g", 0, 0.1708, 0], ["Cr", "2c", 0, 0, 0.5], ["Pu", "4h", 0, 0.3327, 0.5], ["Se", "4i", 0.2475, 0, 0.3263], ["Se", "8j", 0.2176, 0.1541, 0.6759]]}}, "notes_on_the_results": {"notes": ["Through its 6 Se, Cr shares edges with 6 Pu. Through its 6 Se, Pu shares edges with 3 Cr and 3 Pu. That count leaves out Cs.", "The formation energy is relative to bcc Cs, antiferromagnetic bcc Cr, distorted δ-Pu (not its usual form, antiferromagnetic in r²SCAN+rVV10, unlike the real metal) and trigonal Se.", "The magnetic order is undecided, since the lowest states are too close to rank with confidence.", "Any gap is under 0.05 eV. Its Fermi level lies less than 0.1 eV above a gap of about 0.4 eV, with 1 electron between them for every 11 atoms. r²SCAN puts the filled 5f levels of plutonium too high and the empty ones too low, which can close a gap, and then makes its magnetic order unreliable."]}, "run_times": {"relaxation_and_ground_state": ["The learned potential PET-OMat, first guess at the structure, which DFT may not use (11 atoms): 9 s on 4 vCPUs (AMD EPYC).", "r²SCAN+rVV10 single point (11 atoms, 24 k-points, spin-polarised): 3.4 min on 4 vCPUs (Intel Xeon).", "r²SCAN+rVV10 single point, 19 runs (spin-polarised): from 71 s (22 atoms, 72 k-points, light settings) to 6.5 min (44 atoms, 48 k-points, light settings) on 16 vCPUs, summing to 53 min.", "r²SCAN+rVV10 relaxation (11 atoms, 108 k-points, spin-polarised, 6 steps): 7.0 min on 16 vCPUs (Intel Xeon).", "r²SCAN+rVV10 single point with band energies, 3 runs (11 atoms, 294 k-points, spin-polarised): from 3.9 min (bands at 35 k-points) to 17 min (bands at 216 k-points) on 16 vCPUs (Intel Xeon), summing to 26 min.", "r²SCAN+rVV10 single point with density of states (11 atoms, 63 k-points, 504-point k-mesh for the density of states, spin-polarised): 1.7 min on 16 vCPUs (Intel Xeon).", "r²SCAN+rVV10+SOC single point with density of states (11 atoms, 63 k-points, 504-point k-mesh for the density of states): 14 min on 16 vCPUs (Intel Xeon).", "Together these used 27 vCPU-hours."]}}